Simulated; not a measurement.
{"step": "Cu(Cp)* + H* → Cu* + CpH*", "abbreviations": {"CpH": "cyclopentadiene, C5H6", "Cp": "cyclopentadienyl, C5H5"}, "face": "θ-CuAl₂(001)", "about": "Part of a network of reactions for the thermal atomic layer deposition of CuAl2 on itself. The slab was cut from the crystal at rev-vdW-DF2's lattice (a = 6.044, c = 4.870 Å), and is 7.1 Å thick, with its lowest 55% of atoms held and Al outermost. In rev-vdW-DF2 it had the lowest surface energy of 29 endings of 9 low-index faces that aren't polar, each in its smallest cell, at chemical potentials midway between those of the film's equilibria with its two neighbouring solids. In rev-vdW-DF2's tests of this slab with Cl, CO and an adatom, a finer k-mesh than the energies' moved an energy of adsorption by up to 0.07 eV (5.8%), a wider cell (where the site was the same) by 0.02 eV (1.8%), and more held layers by 0.10 eV (8.0%), where the percentages are of those energies' mean size. The film is taken to be this form of the crystal, though it may grow in another, or be amorphous.", "method": "Plane-wave PAW DFT in our DFT code. rev-vdW-DF2 made the structures and vibrations, from starts that learned potentials proposed, and r²SCAN+rVV10, optB88-vdW and RPBE are single points on those structures. optB88-vdW is close kin to rev-vdW-DF2, so their agreement shows little, and RPBE has no dispersion, so it binds large fragments too weakly. A star marks what is adsorbed. Each fragment is alone in its cell on a clean face, where a film that grows is crowded and rough. Energies are electronic, with no zero-point energy unless they say so. The slab is Al64Cu24, with its lowest 48 atoms held, in a cell of 1.46 nm² by 25 Å, with a dipole correction. Its k-mesh is 3×3 for structures and 3×3 for energies, which are extrapolated from a Gaussian smearing of 0.2 eV. Each energy had a search for lower electronic states. rev-vdW-DF2's also tested for a magnet, and the other methods have spin only where it found one. Wavenumbers are with the slab held still, so by the reduced mass the stretch of a bond to one of its atoms is too low, by up to about half where that atom is much the lighter. Reactants and products are each at their lowest found, and apart, from runs that aren't among those timed here. Atoms count as bonded within 1.22 times the sum of their covalent radii plus 0.1 Å, and hollows of different stacking aren't told apart.", "search": "The learned potential PET-MAD began 64 scans, and refined the lowest, which it also tried at 24 other places. Another learned potential climbed from 32 copies of the lowest tops. DFT tried 2 of the lowest paths, and a lower one may exist. Moves between sites and conformers are taken to be faster than the step. One calculator jumped between all these structures, which is the likely cause of any warning on its trajectory's energy.", "known_errors": ["Against 15 barriers of small molecules on Ru, Rh, Ir and NiAl, derived from measurements (three are those of functionals that match molecular beams, one of them RPBE), the mean absolute error was 0.41 eV (46% of the mean size) in rev-vdW-DF2, 0.50 (55%) in r²SCAN+rVV10, 0.35 (39%) in optB88-vdW and 0.16 (18%) in RPBE. On average rev-vdW-DF2 put the 7 from the gas 0.56 eV (77%) too low, the 5 splittings on the surface 0.29 eV (31%) too low and the 3 recombinations 0.28 eV (22%) too high. In rev-vdW-DF2, 29 differences between them of over 0.2 eV (0.87 on average) were 58% off, and 86% had the right sign. So rev-vdW-DF2 missed our pass mark (0.2 eV and 25%, with differences under 50% off and 85% right in sign). RPBE met it. Trends between faces are barely tested. No measured case had a halogen, a precursor or a large ligand, or was on Mo or a silicide.", "In all 26 whole reactions that were checked against tabulated enthalpies (of metal halides, carbonyls and RuO₄), all four methods put the way from the gaseous precursor to the film too far uphill, by a mean 1.6 to 1.9 eV a molecule (47% to 57% of the mean size). Their spread doesn't show this error, and how it's shared among the steps is unknown.", "A random 162 steps were searched again on PET-MAD alone, about three times as hard and from another seed. In rev-vdW-DF2 its top was over 0.1 eV lower (about 14% of a typical barrier) in 24, and that much higher in 11. Only 10 of the lower ones were converged saddles that lead to the products, and those were at most 0.5 eV lower.", "As a test of the program alone, VASP made r²SCAN+rVV10 single points on the same structures for 1099 steps of smaller fragments without spin. Its barriers differed from our DFT code's by a mean 0.004 eV (0.6% of their mean size), and by at most 0.03."], "outcome": "The top is a saddle that was converged on DFT's forces, with a negative curvature along its mode. DFT relaxations from its two sides gave the structures before and after it. Those could stop at 0.05 eV/Å, so either may be a shelf and no true minimum. It's the highest point of a path of several stages, not all of which DFT followed.", "top_above_the_reactants_eV": {"rev-vdW-DF2": 0.84, "r²SCAN+rVV10": 0.88, "optB88-vdW": 0.94, "RPBE": 1.08, "range": "0.24 eV, 26% of their mean size (0.10 eV without RPBE)"}, "reaction_energy_eV": {"rev-vdW-DF2": -0.35, "r²SCAN+rVV10": -0.49, "optB88-vdW": -0.35, "RPBE": 0.01, "range": "0.50 eV, 167% of their mean size (0.14 eV without RPBE)", "signs": "too near zero to tell"}, "rates": {"about": "By transition-state theory, at kT/h over the highest in free energy of the top and the two sides, with no tunnelling, diffusion or count of equivalent paths. Where two fragments meet, a constant is per site, and is to be multiplied by both coverages. The adsorbate's atoms vibrate harmonically on a rigid slab, with imaginary modes and those under 50 cm⁻¹ raised to that, which understates the entropy of what is loosely bound.", "°C": [200, 300, 400], "forward": {"rev-vdW-DF2_zero_point_change_to_the_top_eV": -0.07, "rev-vdW-DF2_prefactor_over_the_top_at_300_°C_per_s": "1.4e+12", "log10_rate_constant_per_s": {"rev-vdW-DF2": [3.9, 5.4, 6.4], "r²SCAN+rVV10": [3.5, 5.0, 6.1], "optB88-vdW": [2.8, 4.5, 5.6], "RPBE": [1.4, 3.3, 4.6], "range": [2.5, 2.1, 1.8], "range_without_RPBE": [1.1, 0.9, 0.8]}}, "backward": {"rev-vdW-DF2_zero_point_change_to_the_top_eV": -0.2, "rev-vdW-DF2_prefactor_over_the_top_at_300_°C_per_s": "5.5e+13", "log10_rate_constant_per_s": {"rev-vdW-DF2": [3.0, 5.0, 6.4], "r²SCAN+rVV10": [1.1, 3.4, 5.0], "optB88-vdW": [2.0, 4.1, 5.6], "RPBE": [4.3, 6.0, 7.3], "range": [3.2, 2.6, 2.3], "range_without_RPBE": [1.9, 1.6, 1.4]}}}, "in_rev-vdW-DF2": {"apart": {"Cu(Cp)*": "Cu to 3 Al", "H*": "H to 1 Al", "Cu*": "Cu to 4 Al and 2 Cu", "CpH*": "C to 1 Al (×2)"}, "along_the_path": {"before": {"eV_against_the_top_on_the_structures_mesh": -0.74, "parting_Cu1–C8_Å": 2.15, "forming_C2–H12_Å": 2.42, "bonded": "Cu to 4 Al and 1 Cu; C to 1 Al; H to 2 Al"}, "top": {"eV_against_the_top_on_the_structures_mesh": 0.0, "parting_Cu1–C8_Å": 2.1, "forming_C2–H12_Å": 1.42, "bonded": "Cu to 4 Al and 1 Cu; C to 1 Al; H to 1 Al"}, "after": {"eV_against_the_top_on_the_structures_mesh": -0.68, "parting_Cu1–C8_Å": 2.38, "forming_C2–H12_Å": 1.1, "bonded": "Cu to 4 Al and 1 Cu; C to 1 Al"}}, "at_the_top": {"bonds_to_the_slab_Å": {"Cu1–Cu(s)": [2.37], "Cu1–Al(s)": [2.49, 2.58, 2.59, 2.62], "C10–Al(s)": [2.16], "H12–Al(s)": [1.85]}, "own_bonds_Å": {"C2–C4": 1.43, "Cu1–C6": 2.26, "C4–C6": 1.41, "Cu1–C8": 2.1, "C6–C8": 1.42, "C2–C10": 1.49, "C8–C10": 1.48}, "bader_charge_e": -1.54, "bader_charges_e": {"Cu1": -0.56, "C2": -0.06, "C4": -0.05, "C6": -0.1, "C8": -0.14, "C10": -0.47}, "work_function_eV": {"clean": 4.06, "with_it": 3.83}, "d_band_centre_of_the_bonded_atoms_when_clean_eV": -3.8, "largest_move_of_a_slab_atom_Å": 0.58, "wavenumbers_cm-1": "1014i 62 76 102 110 132 151 183 279 315 505 557 695 716 743 780 797 842 861 882 926 985 1029 1045 1054 1215 1221 1235 1320 1382 1395 3023 3039 3102 3116 3125", "structure_Å": "Cu1 0.00 0.00 1.32; C2 -0.23 2.95 2.86; H3 -0.35 3.97 3.21; C4 0.78 2.08 3.38; H5 1.79 2.39 3.66; C6 0.30 0.75 3.43; H7 0.83 -0.09 3.86; C8 -1.06 0.73 2.99; H9 -1.78 -0.04 3.25; C10 -1.42 2.10 2.55; H11 -2.42 2.48 2.80; H12 0.25 3.41 1.60; Cu(s) -0.11 0.19 -1.04; Al(s) -2.11 -0.88 0.12; Al(s) -1.38 2.02 0.40; Al(s) 0.93 -1.97 0.12; Al(s) 2.00 1.06 0.07; Al(s) 0.70 3.97 -0.10"}}, "doubts": ["Some of these results are doubtful; see the notes after them."], "notes_on_the_results": {"doubts": ["Cu* moves distant atoms of the slab by up to 0.63 Å, so its energy may include a change of the face itself."]}, "run_times": ["a search for a fragment's poses with the learned potential PET-MAD (99 atoms): 924 s on 16 vCPUs (Intel Xeon).", "a search for a step's saddles with the learned potential PET-MAD (100 atoms): 3,760 s on 16 vCPUs (AMD EPYC).", "rev-vdW-DF2 search for a saddle and its ends in our DFT code, with the learned potential PET-MAD choosing the steps, 2 runs (100 atoms): 846 to 1,267 s each on 16 vCPUs (AMD EPYC).", "rev-vdW-DF2 relaxation of a slab in our DFT code (88 atoms): 45 s on 16 vCPUs (AMD EPYC).", "rev-vdW-DF2 single point on a slab in our DFT code, with a search for lower electronic states, 3 runs (88 to 100 atoms): 29 to 246 s each on 16 vCPUs (AMD EPYC).", "r²SCAN+rVV10 single point on a slab in our DFT code, with a search for lower electronic states, 2 runs (88 to 100 atoms): 112 to 154 s each on 16 vCPUs (AMD EPYC).", "optB88-vdW single point on a slab in our DFT code, with a search for lower electronic states, 2 runs (88 to 100 atoms): 32 to 142 s each on 16 vCPUs (AMD EPYC).", "RPBE single point on a slab in our DFT code, with a search for lower electronic states, 2 runs (88 to 100 atoms): 34 to 79 s each on 16 vCPUs (AMD EPYC, Intel Xeon).", "searches for saddles and their ends with a learned potential, and not DFT (100 atoms): 21 s on one shared H100.", "rev-vdW-DF2 force constants of an adsorbate by finite differences in our DFT code, 2 runs (100 atoms): 798 to 1,555 s each on 16 vCPUs (AMD EPYC)."]}